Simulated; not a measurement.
{"material": "amorphous Hf₆₂Sr₂₃Lu₁₅ oxide", "family": "amorphous high-κ oxides", "design": {"base": "Hf", "second": "Lu", "second_percent": 15, "third": "Sr", "third_percent": 23, "fourth": null, "fourth_percent": 0, "nitrogen": 0}, "nominal_atomic_percent": {"Hf": 23.01, "Lu": 5.57, "O": 62.89, "Sr": 8.53}, "method": "The learned potential PET-MAD-S 1.6 cooled 6 melts of about 100 atoms (starting temperature 4400 to 4500 K) at 96 to 99 K/ps, with its pressure corrected to DFT's, to 45% of their starting temperature, and then to 300 K in a few ps. r²SCAN+rVV10 then relaxed each glass's atoms and volume at 0 K. Springs kept the hot anions from pairing. So fast a quench leaves more disorder than a real glass has, and the composition may really crystallise or unmix. VASP then calculated the cells in r²SCAN+rVV10 at one k-point, without spin. A cell counts as relaxed if no force is over 0.15 eV/Å. A learned potential proposes how the ions follow a strain or a field, and directions in which it slides are pinned. That can leave one cell's modulus a fifth too high. The moduli are Voigt's averages, an upper bound. Neighbours are counted within 1.32 times the cation's usual distance to its three nearest anions, and their means are over the cations. The mean bond length averages each kind of bond's median. The formation energy is from the elements' crystals and molecules, whose runs had their own cutoff and k-meshes, with no correction. The electrons' responses are plain r²SCAN's. The spectrum is of independent electrons on a finer mesh, with the empty bands raised by HSE06's shift. Tauc's line is fitted where α is 30,000 to 200,000 per cm, and no gap is given where it ends well below the cells' lowest transitions. The index is at 633 nm, from ε∞ in a finite field, with that spectrum's dispersion.", "check_against_measurements": {"summary": "Against measurements on dense films and bulk glasses of oxides and oxynitrides, this method's mean error, and its root-mean-square error in a change, were: density 1% low and 5% (45 cases); Young's modulus 18% low and 21% (29 cases); index 1% high and 3% (34 cases); dielectric constant κ 3% low and 37% (76 cases); Tauc gap 13% low and 23% (31 cases, and 1 with no value). Over amorphous materials of all sorts, they were 1% high and 2% for 50 bond lengths, and 1% high and 13% for 53 coordination numbers. No formation energy or thermal conductivity was compared.", "properties": {"density": {"bar": "met", "least_change_taken_as_resolved": "12%"}, "Young's modulus": {"bar": "missed, with an error in a change of 21% (23% among films), against a bar of 11% and 64% for predicting no change", "least_change_taken_as_resolved": "26%"}, "refractive index": {"bar": "missed, with an error in a change of 4.1% among films, against a bar of 3.5% and 19% for predicting no change", "least_change_taken_as_resolved": "7%"}, "dielectric constant κ": {"bar": "missed, with an error in a change of 37% (45% among films), against a bar of 15% and 90% for predicting no change", "least_change_taken_as_resolved": "57%"}, "Tauc gap": {"bar": "missed, with an error in a change of 23%, against a bar of 9% and 39% for predicting no change", "least_change_taken_as_resolved": "26%"}, "mean bond length": {"bar": "missed, with an error in a change of 2.7% among films, against a bar of 2% and 22% for predicting no change", "least_change_taken_as_resolved": "4%"}, "mean coordination number": {"bar": "missed, with an error in a change of 13% (15% among films), against a bar of 10% and 69% for predicting no change", "least_change_taken_as_resolved": "17%"}}}, "density_g_per_cm3": {"mean": 8.234, "standard_error": 0.1, "cells": 6}, "youngs_modulus_gpa": {"mean": 123.092, "standard_error": 5.43, "cells": 6}, "refractive_index": {"mean": 1.998, "standard_error": 0.014, "cells": 4}, "static_dielectric_constant": {"mean": 16.661, "standard_error": 0.678, "cells": 4}, "tauc_gap_ev": {"mean": 5.437, "standard_error": 0.067, "cells": 4}, "mean_coordination": {"mean": 6.332, "standard_error": 0.077, "cells": 6}, "mean_bond_length_angstrom": {"mean": 2.249, "standard_error": 0.005, "cells": 6}, "formation_energy_ev_per_atom": {"mean": -3.668, "standard_error": 0.006, "cells": 6}, "reuss_lower_bound_on_youngs_modulus_gpa": 109.663, "neighbours": {"Hf": {"O": {"number": 5.942, "median_distance_angstrom": 2.085}}, "Lu": {"O": {"number": 6.412, "median_distance_angstrom": 2.255}}, "O": {"Hf": {"number": 2.169, "median_distance_angstrom": 2.085}, "Lu": {"number": 0.577, "median_distance_angstrom": 2.255}, "Sr": {"number": 0.989, "median_distance_angstrom": 2.604}}, "Sr": {"O": {"number": 7.333, "median_distance_angstrom": 2.604}}}, "spectrum": {"note": "Near and below the gap it includes the defect states that so fast a quench leaves.", "photon_energy_ev": [4.4, 4.9, 5.4, 5.9, 6.4, 6.9, 7.4, 7.9, 8.4], "epsilon_2": [0.0, 0.001, 0.035, 0.262, 0.949, 2.292, 3.643, 4.622, 4.919]}, "notes_on_the_results": {"remarks": ["HSE06's highest filled and lowest empty levels at Γ, which may be a defect's, lie 5.07, 5.32, 4.91, 5.36 eV apart in the cells. It puts the six levels on each side of the gap 1.11 eV further apart, on average, than r²SCAN does.", "Tauc's line is fitted to the cells' mean r²SCAN spectrum of independent electrons, raised by that much, where α is 30,000 to 200,000 cm⁻¹. α first reaches 10,000 cm⁻¹ at 5.65 eV and 100,000 cm⁻¹ at 6.30 eV.", "The cells' own indices are 2.035, 1.982, 1.973, 2.001, and those cells' mean density is 8.276 g/cm³."]}, "run_times": ["melt and quench on the learned potential PET-MAD-S 1.6 (with VASP's single points, to correct its pressure), 6 runs (97 to 102 atoms): 6,424 to 10,362 s each on 4 vCPUs (AMD EPYC).", "r²SCAN+rVV10 relaxation in VASP, 6 runs (97 to 102 atoms): 1,576 to 8,681 s each on 16 vCPUs (AMD EPYC).", "r²SCAN response to a field in VASP, 4 runs (97 to 102 atoms): 1,661 to 5,207 s each on 16 vCPUs (AMD EPYC, Intel Xeon).", "r²SCAN+rVV10 force constants in VASP, 4 runs (97 to 102 atoms): 1,204 to 2,211 s each on 16 vCPUs (AMD EPYC).", "r²SCAN+rVV10 elastic constants in VASP, 6 runs (97 to 102 atoms): 1,762 to 3,094 s each on 16 vCPUs (AMD EPYC).", "HSE06 levels in VASP, 4 runs (97 to 102 atoms): 475 to 569 s each on 16 vCPUs (AMD EPYC).", "r²SCAN optical spectrum in VASP, 4 runs (97 to 102 atoms): 787 to 1,160 s each on 16 vCPUs (AMD EPYC)."]}